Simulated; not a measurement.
{"fragment": "CH", "formula": "CH", "covered_by": "F*, 8 in the cell, or 7.9 a nm²", "face": "Ru(0001)", "about": "Part of a network of reactions for the thermal atomic layer deposition of Ru on itself. The slab was cut from the crystal at rev-vdW-DF2's lattice (a = 2.711, c = 4.276 Å), and is 6.4 Å thick, with its lowest 50% of atoms held. In rev-vdW-DF2's tests of this slab with Cl, CO and an adatom, a finer k-mesh than the energies' moved an energy of adsorption by up to 0.01 eV (0.5%), a wider cell (where the site was the same) by 0.01 eV (0.6%), and more held layers by 0.07 eV (3.3%), where the percentages are of those energies' mean size.", "method": "Plane-wave PAW DFT in our DFT code. rev-vdW-DF2 made the structures and vibrations, from starts that learned potentials proposed, and r²SCAN+rVV10, optB88-vdW and RPBE are single points on those structures. optB88-vdW is close kin to rev-vdW-DF2, so their agreement shows little. RPBE has no dispersion, so it binds large fragments too weakly, to the slab and to each other. A star marks what is adsorbed. Energies are electronic, with no zero-point energy unless they say so. PET-MAD ran with D3 dispersion. The slab is Ru64, with its lowest 32 atoms held, in a cell of 1.02 nm² by 22.5 Å, with a dipole correction. Its k-mesh is 2×2 shifted for structures and 3×3 shifted for energies, which are extrapolated from a Gaussian smearing of 0.2 eV. Each energy had a search for lower electronic states. rev-vdW-DF2's also tested for a magnet, and the other methods have spin only where it found one. In a bond or a structure the slab's atoms are marked (s) and the layer's (l), and z is from the slab's highest atom under the layer alone. Atoms count as bonded within 1.22 times the sum of their covalent radii plus 0.1 Å, and hollows of different stacking aren't told apart. Wavenumbers are with the slab held still, so by the reduced mass the stretch of a bond to one of its atoms is too low, by up to about half where that atom is much the lighter. The layer is held still too, so the stretch of a heavy atom's bond to one of its light atoms can be several times too low. The layer's copies are spectators, and whatever the equation names is added to them. Every structure has that same count, which stay whole on the slab but are arranged anew, and its energy is taken against the layer alone, as its own search arranged it, which needn't be the lowest way. What is added can squeeze the spectators into the rest of a small cell, which can cost more than on a wide face at this coverage. Only a metal atom that is added, bare or in a complex, may bond to spectators, and not if one of its ligands is their like. Any other bond to one counts as another species, and so as another step. Whether such a layer would form, or last at a process's temperature, isn't tested here.", "the_layer_alone_in_rev-vdW-DF2": {"copies_by_their_bonds": {"F to 1 Ru": 4, "F to 3 Ru": 4}}, "known_errors": ["Against 9 binding energies of H, O and small molecules on Ru, Rh and Ir, derived from measurements, the mean absolute error was 0.33 eV (29% of the mean size) in rev-vdW-DF2, 0.49 (43%) in r²SCAN+rVV10, 0.33 (29%) in optB88-vdW and 0.29 (25%) in RPBE. In rev-vdW-DF2, all of them were too strong. RPBE's error is mostly that of NH₃ and two alkanes, which it binds too weakly or not at all. In rev-vdW-DF2, 7 differences between them of over 0.2 eV (0.61 on average) were 25% off, and 100% had the right sign. So rev-vdW-DF2 missed our pass mark (0.2 eV and 25%, with differences under 50% off and 85% right in sign). Trends between faces are barely tested. No measured case had a halogen, a precursor or a large ligand, or was on Mo or a compound.", "That check is of clean faces. Among spectators only two values were checked, water's binding among O on Ru and CO's barrier to burning among O on Rh (with 0.44 of a layer, against the measured 0.5), and the mean absolute error was 0.18 eV (20% of the mean size) in rev-vdW-DF2, 0.33 (37%) in r²SCAN+rVV10, 0.18 (21%) in optB88-vdW and 0.27 (30%) in RPBE. These are too few for a pass.", "A lower arrangement may exist. A fragment that is no step's reactant has seldom had such a start.", "Of 161 random states and tops on covered faces, a search twice as long from another seed found one lower by over 0.1 eV for 29 (18%), by 1.12 eV at most, and only a higher one for 25. It found one for 1 of the 2 that had none.", "In 14 random cases with no spin in the narrower cells, VASP's r²SCAN+rVV10 gave the saddles' heights over their two ends within 0.008 eV of this program's on average (1.0% of their mean size), and 0.04 eV at worst."], "search": "The learned potential PET-MAD relaxed 56 starts, and then 32 changes to the lowest. Some were set aside, as a spectator rose out of contact with the slab (2 starts); it bonded to a spectator (1 start). Another learned potential relaxed the lowest again. DFT relaxed 5 of the proposed structures.", "reaction": "CH4(g) → CH* + 1.5 H2(g)", "its_energy_eV": {"covered": {"rev-vdW-DF2": 0.55, "r²SCAN+rVV10": 0.54, "optB88-vdW": 0.59, "RPBE": 1.06, "range": "0.52 eV, 76% of their mean size (0.05 eV without RPBE)", "signs": "agree"}, "clean": {"rev-vdW-DF2": 0.43, "r²SCAN+rVV10": 0.44, "optB88-vdW": 0.49, "RPBE": 0.87}}, "rise_from_the_clean_face_eV": {"rev-vdW-DF2": 0.11, "r²SCAN+rVV10": 0.1, "optB88-vdW": 0.11, "RPBE": 0.19, "range": "0.09 eV, 71% of their mean size (0.01 eV without RPBE)", "signs": "agree"}, "in_rev-vdW-DF2": {"bonded": "C to 3 Ru", "bonded_on_the_clean_face": "C to 3 Ru", "bonds_to_the_slab_Å": {"C1–Ru(s)": [1.99, 2.0, 2.0]}, "own_bonds_Å": {"C1–H2": 1.11}, "bader_charge_e": -0.36, "bader_charges_e": {"C1": -0.51, "H2": 0.15}, "work_function_eV": {"the_layer_alone": 7.07, "with_it": 6.89}, "wavenumbers_cm-1": "457 460 595 728 732 2955", "to_the_nearest_spectators_Å": ["C1–F(l) 3.18", "C1–F(l) 3.19", "C1–F(l) 3.20"], "structure_Å": "C1 0.00 0.00 1.15; H2 -0.01 0.00 2.25; Ru(s) -1.44 -0.83 0.03; Ru(s) 1.43 -0.83 0.04; Ru(s) 0.00 1.66 0.03; F(l) 2.72 -1.57 1.63; F(l) -2.74 -1.56 1.63; F(l) -0.02 3.16 1.63"}, "run_times": ["a search for a fragment's layers with the learned potential PET-MAD (88 atoms): 1,569 s on 16 vCPUs (AMD EPYC).", "anneals by molecular dynamics, and relaxations with a learned potential, and not DFT (72 atoms): 135 s on one shared H100.", "relaxations with a learned potential, and not DFT, 2 runs (72 to 74 atoms): 1 to 2 s each on one shared H100.", "rev-vdW-DF2 relaxation of a slab in our DFT code, 9 runs (72 to 74 atoms): 37 to 237 s each on 16 vCPUs (AMD EPYC, Intel Xeon).", "rev-vdW-DF2 single point on a slab in our DFT code, with a search for lower electronic states, 3 runs (72 to 74 atoms): 18 to 1,051 s each on 16 vCPUs (AMD EPYC, Intel Xeon).", "a search for a fragment's poses with the learned potential PET-MAD (66 atoms): 58 s on 16 vCPUs (AMD EPYC).", "a search for a fragment's poses among spectators with the learned potential PET-MAD (74 atoms): 177 s on 16 vCPUs (Intel Xeon).", "r²SCAN+rVV10 single point on a slab in our DFT code, with a search for lower electronic states, 2 runs (72 to 74 atoms): 95 to 179 s each on 16 vCPUs (AMD EPYC).", "optB88-vdW single point on a slab in our DFT code, with a search for lower electronic states, 2 runs (72 to 74 atoms): 36 to 117 s each on 16 vCPUs (AMD EPYC).", "RPBE single point on a slab in our DFT code, with a search for lower electronic states, 2 runs (72 to 74 atoms): 47 to 53 s each on 16 vCPUs (AMD EPYC, Intel Xeon).", "rev-vdW-DF2 force constants of an adsorbate by finite differences in our DFT code (74 atoms): 435 s on 16 vCPUs (AMD EPYC)."]}